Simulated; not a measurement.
{"formula": "Ca2FeZnN", "space_group": "P4/mmm", "property": "electric field gradients and quadrupole couplings", "method": {"name": "r²SCAN", "program": "dft", "known_error": "In our tests on 74 crystals, none a known magnet or with a U, 83 quadrupole couplings lay typically 10% from the measured ones, but small ones can be far off, and in four salts with nearly degenerate d orbitals Fe's Mössbauer splittings were mostly 1.6 to 3 times too large."}, "notes": ["The gradients are for atoms at rest. Vzz is the tensor's principal value of largest size. A coupling is the size of eQVzz/h, for the isotope's tabulated quadrupole moment Q (Stone, IAEA, INDC(NDS)-0833, 2021).", "The gradients are those of the magnetic state, whose order, uneven filling of the orbitals or slight distortion can give a site a gradient or an asymmetry that the structure's symmetry forbids. Where it makes a site's atoms differ, the largest is given. An NQR line leaves out the hyperfine field of that order, which would split it.", "The remaining notes are on the crystal's structure and ground state.", "r²SCAN can give a metal moments that are too large, or that the real one lacks, and can choose the wrong order.", "r²SCAN puts the magnetic metals Cr, Fe and Co too low in energy beside many of their compounds, so this crystal's energy above the hull may be too high."], "caution": "Some of these results are doubtful; see the notes after them.", "values": {"sites": {"Ca": {"Vzz_1e21_V_per_m2": -4.65, "asymmetry": 0.28, "isotope": "43Ca", "quadrupole_coupling_size_MHz": 4.58, "highest_NQR_line_MHz": 0.974}, "Fe": {"Vzz_1e21_V_per_m2": -8.5, "asymmetry": 0.0}, "Zn": {"Vzz_1e21_V_per_m2": -1.34, "asymmetry": 0.0, "isotope": "67Zn", "quadrupole_coupling_size_MHz": 3.94, "highest_NQR_line_MHz": 1.18}, "N": {"Vzz_1e21_V_per_m2": -1.05, "asymmetry": 0.0, "Vzz_axis": "along c (towards a neighbouring Fe)", "isotope": "14N", "quadrupole_coupling_size_MHz": 0.518, "highest_NQR_line_MHz": 0.388}}}, "structure": {"cell": {"a": 5.017, "c": 3.674}, "sites": [["Ca", "2e", 0, 0.5, 0.5], ["Fe", "1a", 0, 0, 0], ["Zn", "1c", 0.5, 0.5, 0], ["N", "1b", 0, 0, 0.5]], "relaxed_in": "r²SCAN", "starting_structure": "a calculated one from the Alexandria database"}, "ground_state": {"method": "r²SCAN", "program": "dft", "energy_above_hull_meV_per_atom": 99, "magnetic_order": "antiferromagnetic"}, "notes_on_the_results": {"notes": ["By Löwdin's projections, N's p orbital along the axis of Vzz holds 1.46 electrons, and the two across it 1.47 each on average. These counts move charge from anions to cations, so they compare only between sites with like neighbours, and to about 0.03 electron. In our tests an imbalance of under 0.2 electron followed the gradient poorly.", "At Ca, Fe and Zn, a coarser mesh of k-points may change the gradient by up to a quarter, or by 0.04 × 10²¹ V/m² where it is small."]}, "run_times": {"this_property": ["r²SCAN single point with electric field gradients, 2 runs (10 atoms, spin-polarised): 19 s (10×10×10 k-mesh) and 22 s (13×13×13 k-mesh) on 16 vCPUs (AMD EPYC).", "r²SCAN single point (10 atoms, 8×8×8 k-mesh, spin-polarised): 13 s on 16 vCPUs (AMD EPYC).", "Together these used 14 vCPU-minutes."]}}